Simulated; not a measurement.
{"formula": "Lu2Co3Si5", "space_group": "C2/c", "property": "relaxed structure and formation energy", "method": {"name": "r²SCAN", "program": "dft", "known_error": "On magnetic metals in our tests, it missed measured formation enthalpies by 0.08 eV per atom and volumes by 2% on average. Its competing phases and elements may have used any of our builds. Put on one zero, their energies agreed within 0.13 meV per atom in nine of ten, but about one magnetic run in fifty ended in another state."}, "notes": ["A learned potential took the relaxation's first steps, and DFT finished it. No distortion of lower symmetry was looked for, except any that an order of spins or orbitals brings, so the crystal may be unstable against one.", "The hull is built from a list of measured and predicted phases of these elements, in the same method. Most of those were relaxed by a learned potential and then loosely by DFT, which in a few left the potential's cell as it was.", "In our tests the cohesive energies of 22 transition metals missed by 0.4 eV per atom on average, and a compound carries its elements' errors in proportion.", "The states at the Fermi level are averaged over about 0.1 eV.", "A label such as Co1 counts that element's sites, in the structure's order.", "The formation energy is relative to hcp Lu (ferromagnetic in r²SCAN, unlike the real metal; the moments lower that metal by about 25 meV per Lu atom), ferromagnetic fcc Co (lower in r²SCAN than its usual form) and diamond Si.", "r²SCAN puts the magnetic metals Cr, Fe and Co too low in energy beside many of their compounds, so one that has been made can seem unstable, most of all where that element is among its competing phases. In our tests, the formation energies of CoSb, Co₂P, Zr₂Co, HfCo₂, FeGe, FeSi and Cr₃Si lay about 0.1 to 0.2 eV per atom above measured ones, but those of Pt's alloys with Cr or Fe (CrPt₃, FePt, FePt₃ and Fe₃Pt) lay about as far below.", "r²SCAN can give a metal moments that are too large, or that the real one lacks, and can choose the wrong order."], "caution": "Some of these results are doubtful; see the notes after them.", "structure": {"cell": {"a": 10.532, "b": 11.245, "c": 5.4, "beta": 118.29}, "sites": [["Lu", "8f", 0.2326, 0.1375, 0.2354], ["Co", "4e", 0, 0.5035, 0.25], ["Co", "8f", 0.098, 0.139, 0.6276], ["Si", "4e", 0, 0.0128, 0.25], ["Si", "4e", 0, 0.2711, 0.25], ["Si", "4e", 0, 0.7126, 0.25], ["Si", "8f", 0.1654, 0.402, 0.1668]], "relaxed_in": "r²SCAN", "before_relaxation": {"source": "a calculated one from the Materials Project", "space_group": "C2/c", "cell": {"a": 10.547, "b": 11.256, "c": 5.398, "beta": 118.38}, "sites": [["Lu", "8f", 0.2323, 0.1377, 0.2347], ["Co", "4e", 0, 0.5032, 0.25], ["Co", "8f", 0.0984, 0.1393, 0.6266], ["Si", "4e", 0, 0.0121, 0.25], ["Si", "4e", 0, 0.2721, 0.25], ["Si", "4e", 0, 0.7127, 0.25], ["Si", "8f", 0.1652, 0.402, 0.1664]]}}, "values": {"formation_energy_eV_per_atom": -0.697, "energy_above_hull_meV_per_atom": 0, "cohesive_energy_eV_per_atom": 5.31, "band_gap_eV": 0.0, "states_at_fermi_level_per_eV_per_atom": 0.3, "unenhanced_sommerfeld_coefficient_mJ_per_K2_per_mol_of_atoms": 0.7, "density_g_per_cm3": 7.87, "volume_Å3_per_atom": 14.08, "magnetic_order": "antiferromagnetic", "kind_of_order_is_decided_in_this_method": false, "net_moment_μB_per_formula_unit": 0.0, "dimensions_of_bonding": 3, "is_polar": false, "nearest_neighbours_Å": {"Co–Si": 2.22, "Lu–Si": 2.81}, "neighbours": {"Lu": "10 Si at 2.81 to 3.11 Å and 5 Co at 2.89 to 3.16 Å", "Co1": "6 Si (2 at 2.30, 3 at 2.35 and 1 at 2.61 Å), 2 Co at 2.70 Å and 2 Lu at 3.16 Å", "Co2": "5 Si at 2.22 to 2.33 Å, 4 Lu at 2.89 to 3.08 Å and 1 Co at 2.93 Å", "Si1": "4 Co (2 at 2.25 and 2 at 2.29 Å), 3 Si (2 at 2.72 and 1 at 2.90 Å) and 4 Lu (2 at 2.86 and 2 at 3.11 Å)", "Si2": "3 Co (2 at 2.33 and 1 at 2.61 Å), 4 Si (2 at 2.48 and 2 at 2.71 Å) and 4 Lu (2 at 2.91 and 2 at 3.05 Å) [1 more Si at 2.90 Å]", "Si3": "3 Co (2 at 2.22 and 1 at 2.35 Å), 4 Si (2 at 2.46 and 2 at 2.71 Å) and 4 Lu (2 at 2.90 and 2 at 3.10 Å)", "Si4": "3 Co (1 at 2.24, 1 at 2.30 and 1 at 2.35 Å), 2 Si at 2.46 and 2.48 Å and 4 Lu at 2.81 to 3.04 Å"}, "shortest_distances_of_other_pairs_Å": {"Lu–Lu": 3.7}, "lowest_mixture_of_other_formulas": [{"formula": "LuCoSi2", "space_group": "P6_3/mmc", "share_of_atoms": 0.6, "formation_energy_eV_per_atom": -0.737, "structure_is_from": "our own calculations"}, {"formula": "LuCo2Si2", "space_group": "I4/mmm", "share_of_atoms": 0.25, "formation_energy_eV_per_atom": -0.751, "structure_is_by_analogy": true}, {"formula": "CoSi2", "space_group": "Fm-3m", "share_of_atoms": 0.15, "formation_energy_eV_per_atom": -0.401, "structure_is_from": "the Materials Project"}], "energy_above_that_mixture_meV_per_atom": -6}, "notes_on_the_results": {"notes": ["Another structure of this formula, one from the Materials Project in space group Ibam, lies 8 meV per atom above the crystal.", "The relaxed crystal is itself among the listed phases, one from the Materials Project, and the Materials Project or the COD lists a sample in its space group.", "The magnetic order is undecided, since the lowest states are too close to rank with confidence.", "It has no gap, as the valence and conduction bands overlap, by at least 0.41 eV."]}, "run_times": {"relaxation_and_ground_state": ["r²SCAN single point (20 atoms, 45 k-points, spin-polarised): 35 s on 4 vCPUs (AMD EPYC).", "r²SCAN single point, 11 runs: from 12 s (20 atoms, 200 k-points, light settings) to 2.2 min (40 atoms, 100 k-points, spin-polarised, light settings) on 16 vCPUs (AMD EPYC), summing to 12 min.", "r²SCAN relaxation (20 atoms, 144 k-points, spin-polarised, 6 steps): 56 s on 16 vCPUs (AMD EPYC).", "r²SCAN single point, 3 runs (spin-polarised, light settings): from 3.2 min to 5.4 min (both of those: 40 atoms, 96 k-points) on 16 vCPUs (AMD EPYC), summing to 12 min.", "r²SCAN single point with band energies, 3 runs (40 atoms, 180 k-points, spin-polarised): from 1.7 min (bands at 40 k-points) to 3.2 min (bands at 148 k-points) on 16 vCPUs (AMD EPYC), summing to 6.7 min.", "Together these used 8.4 vCPU-hours."]}}